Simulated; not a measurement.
{"formula": "MgTi3N", "space_group": "Pm-3m", "property": "shifts of the vibrations at Γ with pressure", "method": {"name": "harmonic modes at Γ, from force constants by perturbation theory in r²SCAN, in cells with 2% less and more volume, with the shape and atoms relaxed", "program": "The DFT code, with our own scripts for the modes and their slopes", "known_error": "In our only test on a metal, Sb, the slope was nearly twice the measured one, while in 14 insulators without moments, half of 62 measured slopes, all under 10 cm⁻¹ per GPa, were met within 0.4."}, "notes": ["A Grüneisen parameter is −d ln ν/d ln V, and a slope is that times the frequency over the bulk modulus, both at zero pressure and 0 K.", "In our tests on 20 non-magnetic metals in r²SCAN, 1.5 times the k-points along each axis changed the highest line's Grüneisen parameter by 3% or less in 18, and by 10 and 14% in the other two.", "In our tests, two codes' Grüneisen parameters differed by up to 0.15 for lines above 170 cm⁻¹, and mostly by up to 0.4 for those from 90 to 150, and none under 90 was compared.", "The k-points can move a metal's low modes far: in our tests a denser mesh raised one by half in one metal, and made a large imaginary one real in another."], "caution": "Some of these results are doubtful; see the notes after them.", "values": {"highest_mode_slope_cm-1_per_GPa": 7.8, "highest_mode_gruneisen_parameter": 1.91, "least_gruneisen_parameter_of_modes_from_50_cm-1": 0.88, "modes": [{"frequency_cm-1": 200, "symmetry": "T1u", "allowed_in": "infrared", "gruneisen_parameter": 0.89, "slope_cm-1_per_GPa": 1.2, "kinetic_energy_and_motion": "Ti 82%, N 17%"}, {"frequency_cm-1": 263, "symmetry": "T2u", "allowed_in": "neither Raman nor infrared", "gruneisen_parameter": 0.88, "slope_cm-1_per_GPa": 1.6, "kinetic_energy_and_motion": "Ti 100%"}, {"frequency_cm-1": 303, "symmetry": "T1u", "allowed_in": "infrared", "gruneisen_parameter": 1.33, "slope_cm-1_per_GPa": 2.7, "kinetic_energy_and_motion": "Mg 86%"}, {"frequency_cm-1": 603, "symmetry": "T1u", "allowed_in": "infrared", "gruneisen_parameter": 1.91, "slope_cm-1_per_GPa": 7.8, "kinetic_energy_and_motion": "N 75%, Ti 24%; stretches Ti–N"}], "bulk_modulus_GPa": 149}, "structure": {"cell": {"a": 4.178}, "sites": [["Mg", "1a", 0, 0, 0], ["Ti", "3c", 0, 0.5, 0.5], ["N", "1b", 0.5, 0.5, 0.5]], "relaxed_in": "r²SCAN", "starting_structure": "a calculated one from the Open Quantum Materials Database"}, "ground_state": {"method": "r²SCAN", "program": "dft", "energy_above_hull_meV_per_atom": 97, "magnetic_order": "none"}, "notes_on_the_results": {"notes": ["If it's really a metal, free electrons largely hide the infrared lines.", "A separate calculation of its harmonic spectrum, by frozen waves, found no imaginary mode at its own wavevectors."]}, "run_times": {"this_property": ["r²SCAN relaxation in a fixed cell, 3 runs (5 atoms, 1,372 k-points, 1 step): 9 to 10 s each on 4 vCPUs (Intel Xeon), summing to 29 s.", "r²SCAN DFPT Γ-point phonons with their ground state, 3 runs (5 atoms, 1,372 k-points): 68 to 90 s each on 16 vCPUs (Intel Xeon), summing to 4.0 min.", "Together these used 65 vCPU-minutes."]}}